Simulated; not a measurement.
{"film": "amorphous In–Ga oxide (In:Ga = 1:5)", "defect": "one N in place of an O", "series": "N atoms in place of O in amorphous In–Ga oxide (In:Ga = 1:5), from site to site", "method": "Plane-wave PAW DFT in our DFT code, at the one k-point (¼, ¼, ¼) and at the film's own fixed lattice. r²SCAN found the structures, with the middle of a smooth cutoff at 330 eV in the searches and then at 540 eV. HSE06, DD-PBE0 and HISS are single points at those structures, at 510 eV. DD-PBE0 has 1/ε∞ = 0.298 of exact exchange, by the film's calculated ε∞, and HISS is a double range-separated hybrid. An even number of electrons was relaxed without spin, and then tested for a lower magnetic state in r²SCAN, but not in the hybrids. \"HSE06, relaxed\" is no single point, but has each structure converged again in HSE06. At each charge DFT relaxed starting structures about the site. Where a first round of those gave a form of the wanted sort, with an even number of electrons, a learned potential proposed more. The lowest form of that sort was taken, which needn't be the lowest in the cell. Where hops were searched, it then settled, step by step, into any lower minimum that it reaches with its charge kept, either over less than 0.2 eV or, if that minimum is no hop away, by a way no higher than its lowest hop. The film wasn't annealed about it. At −1 it's the ion N³⁻ at the chosen O's site, or within 2.5 Å of it. At 0 that N has one hole, and at +1 it's bonded to a neighbouring O, wherever the two then lie. A lone N with two holes, or one that is bonded to several O, wasn't searched. A single hole counts as trapped if two atoms have at least 0.45 of its spin in r²SCAN, by Hirshfeld's moments. r²SCAN tends to spread a hole, and to distort the film too little about it. It may find none where a hybrid would, and the hybrids' single points may bind one too weakly. That, or a missed form, would make the correlation energy U too low. A formation energy has the Fermi level at the same method's conduction edge, counts N from ½N₂ and O from ½O₂ at rest, and has Kumagai and Oba's correction for a charge's images. A level (q/q′) is the Fermi level at which those charges' lowest forms tie. Unless they say otherwise, levels are counted from the same method's conduction edge in the perfect cell, with its atoms at rest, so a positive one is in the band. The valence edge is that cell's highest filled level, and a level under it means that the holes would rather be in the band. Two charges' forms may lie at different places, and what is calculated from both then includes the energy of that move. The edges are from a 2×2×2 mesh through Γ. Electrons that spread over more than a quarter of the atoms are the band's, and give no value. Atoms' charges and spins, lengths and harmonic wavenumbers are r²SCAN's, the last with all but the defect's own atoms held. A free energy adds the ideal gases, those atoms' modes and an O₂'s spin states, less the chosen O's three modes for each O of the film that those atoms include or replace, and no other change in the film's vibrations or edges. To see whether the glass itself had relaxed, each of r²SCAN's forms was undone and relaxed, which can miss a gain. A form one hop away wasn't, and may include one. It's the end of a hop that was recorded, and others may end lower. In, Ga and Zn count as bonded to O, F or N within 2.65, 2.35 and 2.5 Å, and to Cl within 0.35 more. Two anions are bonded within 2.1 Å, or 2.3 with Cl. A metal's count of O leaves out an added O₂. Its bond to O is broken or made if it passes that length by 0.15 Å on both sides. Coordinates are in Å from the middle of the defect's anions, or from the O that has most of a lone hole, as are a form's distances to the chosen site and to other forms. The film's change leaves out any atom that is added or taken out, with its bonds.", "film's_making": "The film is modelled by 8 cubic, periodic and stoichiometric cells of 180 atoms, with no surface and no hydrogen of their own. A learned potential cooled each from a melt, at 10 K/ps from 1,900 to 700 K, at no pressure. r²SCAN relaxed the cells to zero pressure, though a cube keeps a shear stress of about 1 GPa, and aged them: it put a vacancy (neutral, and +2) or a proton at each O, or a hydride beside each metal atom, relaxed, undid that and relaxed again, and kept any form that was over 0.04 eV lower with no O–O or metal–metal bond. A wider search can still find lower ones. A sputtered or ALD film isn't made so, and its structure may differ.", "known_errors": "At 30 sites of ten such defects in three compositions, r²SCAN's search was repeated with up to twice the starts and other random shakes. Of their 55 forms, 51 kept their energy within 0.05 eV. The other four differed by 0.3 to 0.5 eV (20 to 35% of r²SCAN's mean gap), two each way, so a search can miss a lower form. In cells four times as large, relaxed again in r²SCAN at the lower cutoff and with no new search, 55 formation energies moved by 0.13 eV, and 39 levels by 0.12 (root mean squares; both about 9% of that gap). Those of charged added O, of two holes and of two trapped electrons moved by up to 0.5. At the same structures, 16 r²SCAN levels differed in VASP by 0.04 eV, and 47 formation energies by 0.08 (root mean squares; 3 and 6% of that gap). From each method's conduction edge, 27 two-electron levels of added O, and of N, F or Cl in an O's place, lay on average 0.60 eV higher in r²SCAN than in the RPA with G₀W₀'s edge, and 0.42 higher in HSE06 (20 and 14% of G₀W₀'s gap). DD-PBE0's and HISS's differed from the RPA's by 2 and 4% of it (root mean squares).", "lab_check": "No energy or level of this defect in an amorphous film was compared with a measurement, so those and their trends with composition are unchecked. In crystals, the enthalpies of making Zn₃N₂, GaN and InN from their metals' oxides and N₂, with O₂ given off, were compared with measured ones, at 298 K and with r²SCAN's harmonic modes. HSE06's were 8% too low (0.39 eV for each N; a root mean square), which misses our bar of 0.2 eV, DD-PBE0's 8%, r²SCAN's 6% and HISS's 3%. HSE06's changes between metals were off by 22% of the measured changes, within our bar of 50%. In crystalline ZnO, the (0/−1) level's depth under the conduction edge was compared with a measured optical threshold. HSE06's was 45% too shallow (0.95 eV), which misses our bar of 0.3 eV, r²SCAN's 72%, DD-PBE0's 30% and HISS's 27%, though a threshold can overstate a level's depth. There HSE06 puts most of the neutral form's hole on N, as is observed. The level's change between oxides is unchecked. HSE06's gap of amorphous InGaZnO₄ is 21% under measured ones, and DD-PBE0's and HISS's are 8 to 9% over.", "cell": {"atoms": "In12 Ga60 O108", "side_Å": 13.13, "film's_density_g/cm³": 5.5}, "site": "cell 6, site 141 (InGa2), an O that was chosen at random, apart from its cell's others, though its defect then led to a lower form of the cell", "that_O_in_the_perfect_film": {"its_metals_(and_how_many_O_each_has)": "Ga at 1.86 Å (4 O), Ga at 1.89 Å (4 O), In at 2.08 Å (5 O)", "Bader_charge_e": -1.3, "electron's_potential_energy_over_the_mean_at_O_eV": -0.16, "atoms_within_3.5_Å_of_it_xyz": "O 0.00 0.00 0.00; Ga 1.50 1.08 -0.13; Ga 1.01 -1.50 0.54; In -1.85 0.94 0.13; O 2.26 -0.20 1.06; O -0.92 2.48 1.26; O 1.56 -2.24 -1.07; O -1.25 2.14 -1.64; O -2.64 -0.25 -1.45; O 0.13 -2.81 1.41; O 2.13 1.59 -1.81; O 1.77 2.78 0.51; O -1.32 -2.99 -0.99"}, "cell's_gap_eV": {"r²SCAN": 2.13, "HSE06": 3.24, "DD-PBE0": 4.43, "HISS": 4.25, "HSE06, relaxed": 3.28}, "calculated_static_permittivity_in_the_correction": 11.8, "charges": [{"charge": "+1", "starting_structures": "33, of which 2 shared their charge with a band, or had no bond to hold it", "it_is": "N bonded to an O", "bonds": ["O–N at 1.504 Å"], "its_anions": [{"atom": "O", "its_metals_(and_how_many_O_each_has)": "Ga at 1.95 Å (4 O)", "Bader_charge_e": -0.81}, {"atom": "N", "its_metals_(and_how_many_O_each_has)": "Ga at 1.92 Å (3 O), Ga at 1.93 Å (3 O), In at 2.36 Å (5 O)", "Bader_charge_e": -0.91}], "from_the_chosen_site_Å": 1.66, "film's_change": {"furthest_move": "In by 1.30 Å", "move_over_0.5_Å": "1 In, 4 O and 3 Ga", "bonds_broken": "2 In–O and 2 Ga–O", "bonds_made": "3 In–O and 2 Ga–O"}, "atoms_within_3.5_Å_xyz": "O 0.48 0.19 0.55; N -0.48 -0.19 -0.55; Ga 0.08 -2.01 -0.67; Ga -0.41 1.41 -1.63; Ga 2.28 -0.58 0.61; In -2.82 -0.14 -0.20; O 1.91 -2.19 -0.30; O 0.27 2.88 -0.68; O -2.26 2.07 0.15; O -0.21 2.33 2.29; O -1.05 -3.08 0.27; Ga -1.92 1.87 1.97; O -0.13 -0.31 3.32; Ga 0.90 3.09 1.06", "its_own_atoms'_wavenumbers_cm⁻¹": [757, 732, 476, 392, 273, 191], "formation_energy_eV": {"r²SCAN": 6.34, "HSE06": 6.75, "DD-PBE0": 7.43, "HISS": 7.79, "HSE06, relaxed": 6.76}, "of_which_the_images'_correction_in_r²SCAN_eV": 0.14, "to_add_for_a_free_energy_eV": {"against": "1 bar of N₂ and 0.2 bar of O₂"}}, {"charge": "0", "starting_structures": "7", "its_anions": [{"atom": "N", "its_metals_(and_how_many_O_each_has)": "Ga at 1.91 Å (3 O), Ga at 1.94 Å (3 O), In at 2.12 Å (4 O)", "Bader_charge_e": -1.13, "spin": 0.81}], "atoms_with_at_least_0.1_of_the_hole's_spin": [{"atom": "N", "its_metals_(and_how_many_O_each_has)": "Ga at 1.91 Å (3 O), Ga at 1.94 Å (3 O), In at 2.12 Å (4 O)", "Bader_charge_e": -1.13, "spin": 0.81, "is_the_defect's_own_atom": true}], "from_the_chosen_site_Å": 0.07, "film's_change": {"furthest_move": "O by 0.08 Å"}, "atoms_within_3.5_Å_xyz": "N 0.00 0.00 0.00; Ga 1.54 1.10 -0.23; Ga 1.09 -1.53 0.49; In -1.87 0.99 0.09; O 2.29 -0.16 1.02; O -0.91 2.52 1.21; O 1.60 -2.23 -1.15; O -1.23 2.17 -1.70; O -2.61 -0.23 -1.52; O 0.20 -2.86 1.34; O 2.20 1.61 -1.89; O 1.82 2.79 0.44; O -1.28 -2.96 -1.04", "formation_energy_eV": {"r²SCAN": 4.51, "HSE06": 4.58, "DD-PBE0": 4.59, "HISS": 4.66, "HSE06, relaxed": 4.58}}, {"charge": "−1", "starting_structures": "23", "it_is": "a nitride ion", "its_anions": [{"atom": "N", "its_metals_(and_how_many_O_each_has)": "Ga at 1.84 Å (3 O), Ga at 1.84 Å (3 O), In at 2.02 Å (4 O)", "Bader_charge_e": -1.57}], "from_the_chosen_site_Å": 0.23, "film's_change": {"furthest_move": "O by 0.17 Å"}, "atoms_within_3.5_Å_xyz": "N 0.00 0.00 0.00; Ga 0.94 -1.41 0.72; Ga 1.46 1.12 0.02; In -1.76 0.90 0.39; O 2.30 -0.17 1.27; O 1.64 -2.31 -0.79; O -1.33 2.27 -1.42; O -2.76 -0.18 -1.25; O -0.95 2.58 1.49; O 2.22 1.67 -1.62; O 0.16 -2.80 1.61; O -1.31 -2.95 -0.78; O 1.79 2.82 0.71; Ga -2.19 1.04 -2.51", "its_own_atoms'_wavenumbers_cm⁻¹": [851, 641, 290], "highest_filled_Kohn–Sham_level,_where_it's_over_the_valence_edge_and_lies_at_the_defect,_from_the_conduction_edge_eV": {"r²SCAN": -0.87, "HSE06": -1.78, "DD-PBE0": -2.9, "HISS": -2.59, "HSE06, relaxed": -1.8}, "formation_energy_eV": {"r²SCAN": 3.8, "HSE06": 3.54, "DD-PBE0": 3.08, "HISS": 3.31, "HSE06, relaxed": 3.51}, "of_which_the_images'_correction_in_r²SCAN_eV": 0.15, "to_add_for_a_free_energy_eV": {"against": "1 bar of N₂ and 0.2 bar of O₂", "100 °C": -0.05}}], "between_the_charges'_forms_in_r²SCAN_Å": {"+1 and 0": 1.6, "+1 and −1": 1.8, "0 and −1": 0.3}, "levels_from_the_conduction_edge_eV": {"(+1/−1)": {"r²SCAN": -1.27, "HSE06": -1.6, "DD-PBE0": -2.17, "HISS": -2.24, "HSE06, relaxed": -1.63}, "(+1/0)": {"r²SCAN": -1.83, "HSE06": -2.17, "DD-PBE0": -2.84, "HISS": -3.13, "HSE06, relaxed": -2.19}, "(0/−1)": {"r²SCAN": -0.71, "HSE06": -1.04, "DD-PBE0": -1.51, "HISS": -1.35, "HSE06, relaxed": -1.07}}, "those_levels_over_the_valence_edge_eV": {"(+1/−1)": {"r²SCAN": 0.86, "HSE06": 1.63, "DD-PBE0": 2.26, "HISS": 2.02, "HSE06, relaxed": 1.65}, "(+1/0)": {"r²SCAN": 0.3, "HSE06": 1.07, "DD-PBE0": 1.59, "HISS": 1.13, "HSE06, relaxed": 1.1}, "(0/−1)": {"r²SCAN": 1.42, "HSE06": 2.2, "DD-PBE0": 2.92, "HISS": 2.9, "HSE06, relaxed": 2.21}}, "correlation_energy_U,_the_second_electron's_level_less_the_first's_eV": {"r²SCAN": 1.12, "HSE06": 1.13, "DD-PBE0": 1.33, "HISS": 1.78, "HSE06, relaxed": 1.11}, "stablest_of_these_charges_at_the_conduction_edge,_before_any_hop": {"r²SCAN": "−1", "HSE06": "−1", "DD-PBE0": "−1", "HISS": "−1", "HSE06, relaxed": "−1"}, "those_methods_agree_on_it": true, "notes": ["Adding this defect and undoing it lowered the cell by 0.33 eV in r²SCAN, so the search began again from the lower cell, in which the chosen O may have moved, and all values are counted from that.", "At charge +1, the film doesn't go back once the defect is undone, but in r²SCAN stays 0.27 eV over where it began."], "note_on_the_runs": "A run of rough relaxations has up to four, with the time of all and the steps of the longest.", "run_times": ["rough r²SCAN relaxations of a search, in our DFT code, 85 runs (180 atoms): 70 to 3,055 s each on 4 vCPUs (AMD EPYC, Intel Xeon).", "relaxations with a learned potential, and not DFT, 6 runs (180 atoms): 4 to 8 s each on one shared H100.", "r²SCAN relaxation and single point, in our DFT code, 7 runs (180 atoms): 262 to 798 s each on 8 vCPUs (AMD EPYC, Intel Xeon).", "single points in HSE06, DD-PBE0, HISS, with the search for lower states, in our DFT code, 4 runs (180 atoms): 44 to 114 s each on one H100.", "HSE06 relaxation and single point, in our DFT code, 4 runs (180 atoms): 25 to 68 s each on one H100.", "r²SCAN force constants by finite differences, in our DFT code, 3 runs (180 atoms): 433 to 1,081 s each on 8 vCPUs (Intel Xeon).", "the molecule N₂ in each method, with its modes, in our DFT code (2 atoms): 297 s on 8 vCPUs (AMD EPYC).", "the molecule O₂ in each method, in our DFT code (2 atoms): 52 s on one H200.", "single points in r²SCAN, HSE06, DD-PBE0, HISS, with the search for lower states, in our DFT code (180 atoms): 146 s on one H100.", "single points in HSE06, with the search for lower states, in our DFT code (180 atoms): 43 s on one H100."]}